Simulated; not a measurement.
{"material": "amorphous Ti₆₅Zr₂₇Si₈ oxide", "family": "amorphous high-κ oxides", "design": {"base": "Ti", "second": "Zr", "second_percent": 27, "third": "Si", "third_percent": 8, "fourth": null, "fourth_percent": 0, "nitrogen": 0}, "nominal_atomic_percent": {"O": 66.67, "Si": 2.67, "Ti": 21.67, "Zr": 9.0}, "method": "One cell of this glass, which learned potentials quenched from the melt and DFT then relaxed. One cell's values scatter about the glass's. Springs kept the hot anions from pairing. So fast a quench leaves more disorder than a real glass has, and the composition may really crystallise or unmix. VASP then calculated the cells in r²SCAN+rVV10 at one k-point, without spin. A learned potential proposes how the ions follow a strain or a field, and directions in which it slides are pinned. That can leave one cell's modulus a fifth too high. The moduli are Voigt's averages, an upper bound. Neighbours are counted within 1.32 times the cation's usual distance to its three nearest anions, and their means are over the cations. The mean bond length averages each kind of bond's median. The formation energy is from the elements' crystals and molecules, with no correction. The electrons' responses are plain r²SCAN's. The spectrum is of independent electrons on a finer mesh, with the empty bands raised by HSE06's shift. Tauc's line is fitted where α is 30,000 to 200,000 per cm, and no gap is given where it ends well below the cells' lowest transitions. The index is at 633 nm, from ε∞ in a finite field, with that spectrum's dispersion.", "check_against_measurements": {"summary": "Against measurements on dense films and bulk glasses of oxides and oxynitrides, this method's mean error, and its root-mean-square error in a change, were: density 1% low and 5% (45 cases); Young's modulus 18% low and 21% (29 cases); index 1% high and 3% (34 cases); dielectric constant κ 3% low and 37% (76 cases); Tauc gap 13% low and 23% (31 cases, and 1 with no value). Over amorphous materials of all sorts, they were 1% high and 2% for 50 bond lengths, and 1% high and 13% for 53 coordination numbers. No formation energy or thermal conductivity was compared.", "properties": {"density": {"bar": "met", "least_change_taken_as_resolved": "12%"}, "Young's modulus": {"bar": "missed, with an error in a change of 21% (23% among films), against a bar of 11% and 64% for predicting no change", "least_change_taken_as_resolved": "26%"}, "refractive index": {"bar": "missed, with an error in a change of 4.1% among films, against a bar of 3.5% and 19% for predicting no change", "least_change_taken_as_resolved": "7%"}, "dielectric constant κ": {"bar": "missed, with an error in a change of 37% (45% among films), against a bar of 15% and 90% for predicting no change", "least_change_taken_as_resolved": "57%"}, "Tauc gap": {"bar": "missed, with an error in a change of 23%, against a bar of 9% and 39% for predicting no change", "least_change_taken_as_resolved": "26%"}, "mean bond length": {"bar": "missed, with an error in a change of 2.7% among films, against a bar of 2% and 22% for predicting no change", "least_change_taken_as_resolved": "4%"}, "mean coordination number": {"bar": "missed, with an error in a change of 13% (15% among films), against a bar of 10% and 69% for predicting no change", "least_change_taken_as_resolved": "17%"}}}, "atoms_in_the_cell": {"O": 68, "Si": 3, "Ti": 22, "Zr": 9}, "density_g_per_cm3": 4.237, "youngs_modulus_gpa": 112.114, "mean_coordination": 5.853, "mean_bond_length_angstrom": 1.995, "formation_energy_ev_per_atom": -3.349, "static_dielectric_constant": 22.035, "refractive_index": 2.27, "tauc_gap_ev": 4.107, "bulk_modulus_gpa": 101.909, "shear_modulus_gpa": 42.576, "electronic_dielectric_constant": 4.892, "hse06_gap_between_levels_at_gamma_ev": 4.056, "failures": [], "structure_from_the_learned_potential": {"cubic_cell_side_angstrom": 10.655, "positions_angstrom": {"O": [[6.555, 1.864, 8.975], [8.309, 2.388, 6.632], [1.238, 5.266, 0.184], [4.99, 8.563, 1.635], [6.216, 2.299, 3.484], [4.255, 3.437, 7.659], [4.39, 4.562, 4.13], [3.411, 1.453, 9.301], [1.459, 2.43, 8.036], [0.121, 7.668, 0.061], [2.029, 0.617, 6.16], [1.508, 4.669, 3.375], [0.887, 8.683, 5.608], [4.784, 0.467, 2.892], [7.736, 7.119, 1.917], [3.466, 8.178, 6.716], [1.518, 7.181, 8.002], [8.616, 2.013, 0.537], [4.135, 10.332, 4.989], [10.35, 6.575, 3.076], [7.876, 8.15, 9.805], [3.784, 3.036, 1.828], [7.53, 10.432, 2.468], [0.133, 6.302, 5.709], [10.182, 0.856, 6.758], [6.521, 4.765, 9.241], [2.278, 1.316, 3.454], [2.821, 7.419, 4.12], [9.133, 9.778, 5.085], [2.715, 8.389, 10.297], [5.082, 6.987, 9.85], [3.936, 4.603, 10.081], [9.51, 10.089, 0.284], [10.65, 0.571, 2.54], [9.946, 5.9, 9.007], [8.662, 1.534, 4.36], [4.692, 0.736, 7.343], [5.388, 5.612, 6.596], [10.198, 8.99, 8.141], [9.301, 5.324, 0.767], [9.484, 4.397, 4.248], [8.395, 7.141, 4.387], [5.973, 3.058, 5.806], [10.265, 1.397, 9.285], [6.173, 2.591, 0.943], [3.551, 2.386, 5.439], [1.532, 0.091, 0.353], [6.843, 5.251, 4.025], [2.243, 9.554, 2.45], [6.537, 0.296, 5.571], [10.547, 4.131, 6.884], [3.621, 5.574, 1.897], [6.129, 5.207, 0.883], [8.689, 7.272, 6.902], [6.629, 8.348, 7.142], [8.063, 10.518, 7.97], [0.892, 2.725, 5.126], [6.914, 10.562, 0.062], [7.842, 4.0, 2.323], [9.763, 8.935, 2.662], [1.801, 2.586, 0.405], [2.599, 5.357, 5.764], [5.019, 9.538, 8.957], [5.508, 8.104, 4.789], [7.933, 4.914, 6.544], [1.668, 10.136, 8.436], [8.732, 3.427, 8.848], [4.571, 0.377, 0.511]], "Si": [[2.101, 1.711, 4.958], [10.498, 6.041, 10.553], [5.329, 5.445, 10.137]], "Ti": [[9.125, 0.06, 3.408], [10.087, 7.731, 4.381], [5.195, 1.265, 4.773], [5.171, 0.677, 9.343], [0.661, 10.07, 6.897], [0.599, 9.751, 1.691], [9.569, 5.685, 7.259], [8.351, 0.491, 6.154], [3.225, 1.919, 7.494], [4.448, 8.551, 10.506], [2.719, 4.325, 0.725], [8.587, 0.719, 10.015], [0.486, 4.488, 4.915], [8.549, 5.812, 2.825], [10.024, 2.568, 7.733], [6.157, 0.908, 1.622], [8.3, 8.641, 8.165], [4.265, 4.391, 6.028], [1.159, 8.409, 9.23], [2.969, 5.656, 3.61], [2.067, 7.23, 6.201], [1.432, 1.408, 9.676]], "Zr": [[2.943, 1.149, 1.649], [7.864, 3.86, 0.224], [8.028, 8.859, 1.049], [4.134, 8.935, 3.446], [6.866, 6.792, 5.728], [5.542, 4.076, 2.457], [5.011, 9.41, 6.663], [6.763, 3.434, 7.704], [7.756, 3.401, 4.641]]}}, "structure_relaxed_by_dft": {"cubic_cell_side_angstrom": 10.609, "positions_angstrom": {"O": [[6.681, 1.826, 8.934], [8.385, 2.31, 6.678], [1.227, 5.318, 0.558], [5.109, 8.572, 1.588], [6.148, 2.27, 3.409], [4.351, 3.39, 7.652], [4.384, 4.545, 4.144], [3.39, 1.386, 9.261], [1.537, 2.463, 7.979], [0.201, 7.797, 0.317], [2.12, 0.617, 6.245], [1.521, 4.513, 3.436], [0.976, 8.722, 5.495], [4.63, 0.483, 2.893], [7.614, 7.154, 1.998], [3.542, 8.169, 6.596], [1.63, 7.196, 7.903], [8.611, 2.095, 0.379], [4.127, 10.284, 4.981], [10.299, 6.586, 2.879], [7.751, 8.051, 9.786], [3.703, 2.954, 1.882], [7.439, 10.501, 2.412], [0.372, 6.408, 5.38], [10.233, 0.733, 6.546], [6.355, 4.707, 9.157], [2.055, 1.354, 3.531], [2.876, 7.365, 4.048], [9.093, 9.711, 4.964], [2.697, 8.337, 10.294], [4.963, 6.943, 9.738], [3.813, 4.554, 10.067], [9.306, 10.064, 0.129], [10.559, 0.539, 2.37], [10.221, 6.081, 9.193], [8.644, 1.555, 4.322], [4.808, 0.755, 7.31], [5.348, 5.593, 6.586], [10.182, 8.881, 8.062], [9.18, 5.408, 0.825], [9.447, 4.429, 4.228], [8.479, 7.067, 4.464], [5.935, 2.959, 5.729], [10.174, 1.501, 9.01], [6.096, 2.622, 0.881], [3.493, 2.419, 5.419], [1.435, 0.055, 0.283], [6.791, 5.253, 3.985], [2.18, 9.52, 2.395], [6.538, 0.275, 5.469], [10.506, 4.328, 6.912], [3.672, 5.484, 1.929], [6.052, 5.23, 0.848], [8.581, 6.896, 7.181], [6.743, 8.335, 7.003], [8.07, 10.409, 7.88], [0.785, 2.706, 5.438], [6.772, 10.599, 0.012], [7.772, 3.989, 2.314], [9.593, 8.921, 2.546], [1.725, 2.538, 0.392], [2.614, 5.319, 5.786], [5.012, 9.497, 8.904], [5.565, 8.063, 4.707], [7.796, 4.724, 6.407], [1.691, 10.017, 8.443], [8.649, 3.874, 8.809], [4.47, 0.38, 0.531]], "Si": [[2.022, 1.731, 5.047], [10.502, 6.155, 0.198], [5.204, 5.406, 10.067]], "Ti": [[9.091, 0.096, 3.316], [10.112, 7.728, 4.244], [5.166, 1.275, 4.751], [5.231, 0.648, 9.379], [0.744, 9.936, 6.849], [0.553, 9.574, 1.568], [9.283, 5.305, 7.823], [8.324, 0.434, 6.098], [3.334, 1.859, 7.486], [4.432, 8.517, 10.45], [2.668, 4.226, 0.807], [8.472, 0.776, 9.814], [0.454, 4.582, 4.94], [8.484, 5.819, 2.793], [10.319, 2.465, 7.341], [6.026, 0.972, 1.647], [8.301, 8.489, 8.163], [4.226, 4.371, 6.021], [1.162, 8.326, 9.187], [2.952, 5.586, 3.598], [2.112, 7.202, 6.118], [1.391, 1.388, 9.609]], "Zr": [[2.784, 1.074, 1.73], [7.774, 3.892, 0.211], [7.829, 8.871, 1.049], [4.203, 8.87, 3.446], [6.913, 6.649, 5.732], [5.49, 4.097, 2.44], [5.08, 9.372, 6.616], [6.676, 3.39, 7.625], [7.729, 3.386, 4.601]]}}, "run_times": ["melt and quench on the learned potential PET-MAD-S 1.6 (with VASP's single points, to correct its pressure), 6 runs (99 to 102 atoms): 3,174 to 4,929 s each on 4 vCPUs (AMD EPYC, Intel Xeon).", "r²SCAN+rVV10 relaxation in VASP, 6 runs (99 to 102 atoms): 316 to 6,006 s each on 16 vCPUs (AMD EPYC).", "r²SCAN response to a field in VASP, 4 runs (99 to 102 atoms): 1,410 to 2,364 s each on 16 vCPUs (AMD EPYC).", "r²SCAN+rVV10 force constants in VASP, 4 runs (99 to 102 atoms): 554 to 983 s each on 16 vCPUs (AMD EPYC).", "r²SCAN+rVV10 elastic constants in VASP, 5 runs (99 to 102 atoms): 1,183 to 3,051 s each on 16 vCPUs (AMD EPYC).", "HSE06 levels in VASP, 4 runs (99 to 102 atoms): 218 to 343 s each on 16 vCPUs (AMD EPYC).", "r²SCAN optical spectrum in VASP, 4 runs (99 to 102 atoms): 580 to 978 s each on 16 vCPUs (AMD EPYC, Intel Xeon).", "r²SCAN response to a field in VASP (again, by damped steps, as the Born charges had missed their sum rule) (102 atoms): 3,653 s on 16 vCPUs (AMD EPYC)."]}